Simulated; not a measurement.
{"formula": "CmIr3P", "space_group": "I4mm", "property": "optical response and colour of a metal", "method": {"name": "r²SCAN", "program": "dft", "known_error": "In our tests on 21 metals, its reflectance near 633 nm missed the measured one by 4 percentage points in the median, but by 19 to 28 in copper, TiN and AuAl₂, and in an earlier test by 38 in VN."}, "notes": ["The spectrum is that of independent particles, without local fields or spin–orbit coupling. The free electrons' damping isn't calculated, but taken as 0.1 eV. The transitions between bands are smeared by 0.1 eV, and their lifetimes, which would smooth peaks and dips, are left out.", "A reflectance is a flat surface's at normal incidence, and the colour is that of its mirror reflection in daylight. They and ε are means over polarisations. The film is free-standing and has that mean ε, and the sunlight is AM1.5G. The sphere is far smaller than the wavelength, and a value for a range is a mean over photon energy.", "These are the figures of the magnetic order that is given, and can change much with that order. The plasma energy and colour can be far off if the moments are false. Correlation, which makes the electrons of a narrow f band heavier, is left out, so the real plasma energies are probably lower. r²SCAN misplaces the f levels of Cm, so the transitions from or to them are unreliable.", "The lowest plasmon is taken as the first energy at which ε₁ rises through zero with an ε₂ under 2, or under 5 if that zero is sharp. The strongest peak of energy loss can lie far higher. Over 8 eV ε₁ often grazes zero, so the plasmon can be many eV wide, and another zero could have counted. Its energy hasn't been tested against measurement.", "The remaining notes are on the crystal's structure and ground state.", "Nearly all the compounds of Cm from which the hull is built are copies of like elements' compounds, so a missing competing phase is likelier than usual.", "r²SCAN can choose the wrong magnetic order in a metal."], "caution": "The crystal's structure or ground state is in some doubt; see the notes after the results.", "structure": {"cell": {"a": 3.996, "c": 10.562}, "sites": [["Cm", "2a", 0, 0, 0], ["Ir", "2a", 0, 0, 0.4194], ["Ir", "4b", 0, 0.5, 0.2452], ["P", "2a", 0, 0, 0.6308]], "relaxed_in": "r²SCAN", "starting_structure": "a guess, made by putting other elements into another crystal's structure, with its cell estimated from like compounds, by learned potentials and a fit to DFT's volumes"}, "values": {"unscreened_plasma_energy_of_free_electrons_eV": 3.44, "least_unscreened_plasma_energy_over_polarisations_eV": 2.69, "polarisation_of_plasmon_and_onset": "across c", "lowest_plasmon_eV": 17.23, "interband_onset_eV": null, "reflectance_percent": {"450 nm": 51, "550 nm": 53, "633 nm": 56, "650 nm": 57}, "permittivity_at_633_nm": {"ε1": 0.24, "ε2": 22}, "interband_ε2": {"0.5 eV": 49, "0.75 eV": 45, "1 eV": 54, "1.25 eV": 42, "1.5 eV": 31, "2 eV": 22, "3 eV": 17, "5 eV": 8.4}, "colour_CIELAB": {"L*": 78, "a*": 1, "b*": 2, "C*": 2}, "sunlight_absorbed_by_an_opaque_piece_percent": 41, "daylight_through_a_10_nm_film_percent": 21, "width_of_hyperbolic_range_eV": 0.0, "absorption_of_a_small_sphere_in_water_um2_per_um3": {"400 to 700 nm": 13, "700 to 1350 nm": 3.9}, "mean_interband_ε2_from_800_to_2500_nm": 44}, "ground_state": {"method": "r²SCAN", "program": "dft", "energy_above_hull_meV_per_atom": 0, "magnetic_order": "ferromagnetic", "kind_of_order_is_decided_in_this_method": false}, "notes_on_the_results": {"notes": ["The free electrons' plasma energy is 3.44 eV (3.8 across c and 2.7 along c). The plasmon is given for light polarised across c, where the crystal conducts best. That polarisation's ε₁ first rises through zero at 0.58 eV, but with an ε₂ of 57 that is too damped to count as a plasmon. The lowest zero that is sharp, or has little loss, is the plasmon at 17.23 eV.", "Up to 8 eV, the mean ε₂ of the transitions between bands has a local peak of 54 at 1.0 eV. For light polarised across c, the ε₂ of the transitions between bands is already over 1 at 0.3 eV, the lowest energy that is looked at, so no onset is given. A clear window, in which it stays under 1 just above the plasmon, is looked for only where the plasmon lies under 5 eV.", "At 633 nm, by axis, ε is −1.9 + 22i across c and 4.6 + 23i along c. Depending on the polarisation, it reflects 57% across c and 53% along c, a contrast of 3 points by the unrounded values.", "The absorption of a small sphere of it in water has no strong, clear peak between 0.5 and 5 eV, but rises to 59 μm² per μm³ by 5 eV. The sphere's plasmon needs ε₁ near −3.5 and a small ε₂.", "From 5.09 eV to 6.58 eV, ε₁ is negative for one polarisation and positive for another, and that is the widest of several such stretches. But to count as hyperbolic it has to be larger in size than ε₂ in both, and no such range is 0.05 eV wide. Within that stretch it comes nearest at 5.59 eV, where ε is −1.2 + 7.1i across c and 1.0 + 6.2i along c.", "The remaining notes are on the crystal's structure and ground state.", "The magnetic order is undecided, since the lowest states are too close to rank with confidence."]}, "run_times": {"this_property": ["r²SCAN single point with independent-particle optics (5 atoms, 1,176 k-points, 53 empty bands, k·p interpolation between the k-points, spin-polarised): 7.0 min on 4 vCPUs (AMD EPYC)."]}}